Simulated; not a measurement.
{"formula": "RbBaPuBr6", "space_group": "P-31c", "property": "magnetic ordering temperature, exchange couplings and magnons", "method": {"name": "r²SCAN+U (U = 1 eV on Pu) fit to collinear orders' energies, with a classical Monte Carlo", "program": "The DFT code and UppASD 6.0.2", "known_error": "Our tests had too few crystals with such spins to give its error."}, "notes": ["These values belong to the calculated collinear order, which may well not be the real one, and another order would have others.", "The couplings are from the energies of collinear orders, with the relaxed crystal held. 9 runs were made, in cells of up to 36 atoms. The k-meshes have 9 to 18 points. The order's distortion, which is averaged out of the structure, is left out of these runs too. It lowers the calculated order, so the model can understate that order's stability and its ordering temperature.", "The remaining notes are on the crystal's structure and ground state.", "With spin–orbit coupling a gap in r²SCAN+U is usually too narrow, so it needn't be nearer the real one than the gap without.", "r²SCAN+U can choose the wrong magnetic order, or give one to a crystal that really has none."], "caution": "Some of these results are doubtful; see the notes after them.", "structure": {"cell": {"a": 8.087, "c": 13.82}, "sites": [["Rb", "2b", 0, 0, 0], ["Ba", "2c", "1/3", "2/3", 0.25], ["Pu", "2d", "2/3", "1/3", 0.25], ["Br", "12i", 0.0312, 0.3798, 0.6314]], "relaxed_in": "r²SCAN+U (U = 1 eV on Pu)", "starting_structure": "a calculated one from the Alexandria database"}, "values": {"curie_temperature_K": null}, "ground_state": {"method": "r²SCAN+U", "program": "dft", "energy_above_hull_meV_per_atom": 44, "magnetic_order": "ferromagnetic", "kind_of_order_is_decided_in_this_method": false}, "notes_on_the_results": {"notes": ["The fit is too poor for any of the figures below to be given as a value. Such a misfit comes from couplings of more than two spins, from orbitals that are filled differently in different orders, or from longer couplings than could be fitted.", "They are fitted to E = −Σ J e·e over pairs of unit vectors, so a positive J favours parallel spins. There are 2 couplings, out to 8.3 Å, which take in those of longer bonds. Of the couplings, 1 is too small to tell from none, and taken as none. The fit misses the energies by 0.00 meV per spin, where those energies span 0.01 meV per spin. The spins are Pu 5.0 μB, by the orders' net moments. Spin–orbit coupling is left out, and the functional describes the f moments of Pu badly, so what follows may be far from the truth.", "No coupling reaches 0.01 meV, so its spins are as good as free, and there are no values.", "The remaining notes are on the crystal's structure and ground state.", "The ground state's moments on plutonium are the spins alone, without the orbital moments that spin–orbit coupling brings. The real moments on plutonium, and their order, may be quite different, or they may vanish.", "The magnetic order is undecided, since the lowest states are too close to rank with confidence. The spins lie 8.1 Å or more apart and hardly couple, so they would be paramagnetic at all but the lowest temperatures.", "An order of the f orbitals strains the crystal by up to 0.3% and shifts atoms by up to 0.02 Å, which is averaged out in the structure that is given."]}, "run_times": {"this_property": ["r²SCAN+U single point, 2 runs (18 atoms, 18 k-points, spin-polarised): 3.5 to 5.9 min each on 4 vCPUs (Intel Xeon).", "r²SCAN+U single point, 7 runs (36 atoms, spin-polarised): from 79 s (9 k-points) to 3.1 min (12 k-points) on 16 vCPUs (Intel Xeon), summing to 15 min.", "Together these used 4.6 vCPU-hours."]}}